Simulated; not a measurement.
{"formula": "HfMoP", "space_group": "P-62m", "property": "shifts of the vibrations at Γ with pressure", "method": {"name": "harmonic modes at Γ, from force constants by perturbation theory in r²SCAN, in cells with 2% less and more volume, with the shape and atoms relaxed", "program": "The DFT code, with our own scripts for the modes and their slopes", "known_error": "In our only test on a metal, Sb, the slope was nearly twice the measured one, while in 14 insulators without moments, half of 62 measured slopes, all under 10 cm⁻¹ per GPa, were met within 0.4."}, "notes": ["A Grüneisen parameter is −d ln ν/d ln V, and a slope is that times the frequency over the bulk modulus, both at zero pressure and 0 K.", "In our tests, two codes' Grüneisen parameters differed by up to 0.15 for lines above 170 cm⁻¹, and mostly by up to 0.4 for those from 90 to 150, and none under 90 was compared. For a line near 90 cm⁻¹ that pressure softens fast, they were −5.9 and −4.4.", "In our tests on 20 non-magnetic metals in r²SCAN, 1.5 times the k-points along each axis changed the highest line's Grüneisen parameter by 3% or less in 18, and by 10 and 14% in the other two.", "The k-points can move a metal's low modes far: in our tests a denser mesh raised one by half in one metal, and made a large imaginary one real in another.", "The values leave out spin–orbit coupling."], "caution": "Some of these results are doubtful; see the notes after them.", "values": {"highest_mode_slope_cm-1_per_GPa": 3.4, "highest_mode_gruneisen_parameter": 1.8, "least_gruneisen_parameter_of_modes_from_50_cm-1": 1.26, "modes": [{"frequency_cm-1": 101, "symmetry": "E′", "allowed_in": "Raman and infrared", "gruneisen_parameter": 2.0, "slope_cm-1_per_GPa": 0.9, "kinetic_energy_and_motion": "Hf 89%"}, {"frequency_cm-1": 126, "symmetry": "E″", "allowed_in": "Raman", "gruneisen_parameter": 2.2, "slope_cm-1_per_GPa": 1.3, "kinetic_energy_and_motion": "Hf 100%"}, {"frequency_cm-1": 128, "symmetry": "A1′", "allowed_in": "Raman", "gruneisen_parameter": 2.1, "slope_cm-1_per_GPa": 1.2, "kinetic_energy_and_motion": "Hf 100%"}, {"frequency_cm-1": 133, "symmetry": "A2′", "allowed_in": "neither Raman nor infrared", "gruneisen_parameter": 1.8, "slope_cm-1_per_GPa": 1.1, "kinetic_energy_and_motion": "Hf 99%"}, {"frequency_cm-1": 153, "symmetry": "A2″", "allowed_in": "infrared", "gruneisen_parameter": 1.9, "slope_cm-1_per_GPa": 1.3, "kinetic_energy_and_motion": "Mo 56%, Hf 35%"}, {"frequency_cm-1": 182, "symmetry": "E′", "allowed_in": "Raman and infrared", "gruneisen_parameter": 2.23, "slope_cm-1_per_GPa": 1.9, "kinetic_energy_and_motion": "Mo 53%, Hf 43%"}, {"frequency_cm-1": 194, "symmetry": "E″", "allowed_in": "Raman", "gruneisen_parameter": 1.93, "slope_cm-1_per_GPa": 1.7, "kinetic_energy_and_motion": "Mo 100%"}, {"frequency_cm-1": 200, "symmetry": "A2′", "allowed_in": "neither Raman nor infrared", "gruneisen_parameter": 1.85, "slope_cm-1_per_GPa": 1.7, "kinetic_energy_and_motion": "Mo 99%"}, {"frequency_cm-1": 222, "symmetry": "E′", "allowed_in": "Raman and infrared", "gruneisen_parameter": 1.26, "slope_cm-1_per_GPa": 1.3, "kinetic_energy_and_motion": "Mo 83%, P 17%"}, {"frequency_cm-1": 275, "symmetry": "A1′", "allowed_in": "Raman", "gruneisen_parameter": 1.6, "slope_cm-1_per_GPa": 2.0, "kinetic_energy_and_motion": "Mo 100%"}, {"frequency_cm-1": 300, "symmetry": "A1″", "allowed_in": "neither Raman nor infrared", "gruneisen_parameter": 1.49, "slope_cm-1_per_GPa": 2.1, "kinetic_energy_and_motion": "P 100%"}, {"frequency_cm-1": 305, "symmetry": "A2″", "allowed_in": "infrared", "gruneisen_parameter": 1.58, "slope_cm-1_per_GPa": 2.2, "kinetic_energy_and_motion": "P 93%"}, {"frequency_cm-1": 336, "symmetry": "E′", "allowed_in": "Raman and infrared", "gruneisen_parameter": 2.02, "slope_cm-1_per_GPa": 3.1, "kinetic_energy_and_motion": "P 90%; stretches Mo–P"}, {"frequency_cm-1": 347, "symmetry": "E′", "allowed_in": "Raman and infrared", "gruneisen_parameter": 1.91, "slope_cm-1_per_GPa": 3.1, "kinetic_energy_and_motion": "P 91%; stretches Mo–P"}, {"frequency_cm-1": 389, "symmetry": "E′", "allowed_in": "Raman and infrared", "gruneisen_parameter": 1.49, "slope_cm-1_per_GPa": 2.7, "kinetic_energy_and_motion": "P 84%; stretches Mo–P"}, {"frequency_cm-1": 406, "symmetry": "A2″", "allowed_in": "infrared", "gruneisen_parameter": 1.8, "slope_cm-1_per_GPa": 3.4, "kinetic_energy_and_motion": "P 88%; stretches Mo–P"}], "bulk_modulus_GPa": 215, "percent_change_of_axes_for_1_percent_of_volume": {"a": 0.32, "c": 0.36}}, "structure": {"cell": {"a": 6.903, "c": 3.405}, "sites": [["Hf", "3f", 0.4027, 0, 0], ["Mo", "3g", 0.7471, 0, 0.5], ["P", "1a", 0, 0, 0], ["P", "2d", "1/3", "2/3", 0.5]], "relaxed_in": "r²SCAN", "starting_structure": "a calculated one from the Materials Project"}, "ground_state": {"method": "r²SCAN", "program": "dft", "energy_above_hull_meV_per_atom": 0, "magnetic_order": "none"}, "notes_on_the_results": {"notes": ["If it's really a metal, free electrons largely hide the infrared lines.", "A separate calculation of its harmonic spectrum, by frozen waves, found no imaginary mode at its own wavevectors."]}, "run_times": {"this_property": ["r²SCAN relaxation in a fixed cell, 5 runs (9 atoms, 735 k-points): from 9 s (1 step) to 22 s (4 steps) on 16 vCPUs (AMD EPYC), summing to 77 s.", "r²SCAN DFPT Γ-point phonons with their ground state, 3 runs (9 atoms, 735 k-points): 12 to 14 min each on 16 vCPUs (AMD EPYC), summing to 40 min.", "Together these used 11 vCPU-hours."]}}